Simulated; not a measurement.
{"formula": "Li2Sr6Cr2ON8", "space_group": "P-1", "property": "Seebeck coefficient against doping and temperature", "of": {"carriers": "electrons"}, "method": {"name": "Boltzmann equation at a constant relaxation time, on HSE06's bands with spin–orbit coupling, as our own script fitted them to its levels and r²SCAN's", "program": "The DFT code and BoltzTraP2 26.3.1", "known_error": "In our only tests with gaps over 1 eV in r²SCAN, on three oxides and TiCoSb, whose gaps reach 2.2 eV, it fell short of all 14 measured coefficients, typically by a third."}, "notes": ["BoltzTraP2 interpolated the bands from 386 k-points that symmetry leaves distinct, and misses further points near the edges by about 1 meV.", "Each mass is that of one parabolic band with as many electrons and the same conductivity or Seebeck coefficient.", "The values without an axis are for grains of all orientations side by side. In so low a symmetry the axes are the conductivity's principal ones, which are found anew at each doping and temperature.", "While one sign of carrier conducts, the coefficient depends on how the relaxation time changes with energy, and not on its length. The second set of values has scattering in proportion to the density of states, which in doped crystals missed measurements by more, nearly always falling short, and sometimes had the wrong sign.", "The highest power factor is sought among the dopings of 10¹⁷ to 10²¹ per cm³ that give the coefficient the carriers' own sign, and leave the Fermi level within 0.5 eV of the gap.", "Doping only moves the Fermi level in the static crystal's bands, which is crude at 10²¹ per cm³. Phonon drag and polarons are left out, and whether the crystal can be so doped or so heated isn't calculated.", "The remaining notes are on the crystal's structure and ground state.", "The gap in r²SCAN is typically 20 to 30% too narrow, by our tests."], "values": {"net_doping_per_cm3": [1e+18, 1e+19, 1e+20, 1e+21], "seebeck_coefficient_microvolt_per_K": {"300 K": [-600, -402, -212, -81], "600 K": [-702, -504, -309, -137], "900 K": [-752, -554, -357, -168]}, "seebeck_coefficient_with_scattering_by_density_of_states_microvolt_per_K": {"300 K": [-539, -342, -152, -27], "600 K": [-634, -436, -241, -80], "900 K": [-693, -495, -298, -120]}, "seebeck_coefficient_by_axis_microvolt_per_K": {"best conducting": {"300 K": [-595, -397, -205, -86], "600 K": [-700, -502, -308, -148], "900 K": [-760, -562, -365, -178]}, "second": {"300 K": [-605, -408, -220, -80], "600 K": [-708, -510, -313, -129], "900 K": [-748, -550, -352, -160]}, "third": {"300 K": [-602, -405, -214, -71], "600 K": [-696, -498, -302, -126], "900 K": [-745, -546, -349, -160]}}, "conductivity_over_relaxation_time_1e18_per_ohm_m_s": {"300 K": [0.017, 0.17, 1.6, 11], "600 K": [0.012, 0.12, 1.2, 9.7], "900 K": [0.0097, 0.097, 0.95, 8.3]}, "conductivity_over_relaxation_time_by_axis_1e18_per_ohm_m_s": {"best conducting": {"300 K": [0.023, 0.23, 2.2, 14], "600 K": [0.016, 0.16, 1.6, 13], "900 K": [0.013, 0.13, 1.3, 11]}, "second": {"300 K": [0.017, 0.17, 1.6, 12], "600 K": [0.013, 0.13, 1.3, 10], "900 K": [0.01, 0.1, 1.0, 8.7]}, "third": {"300 K": [0.01, 0.1, 1.0, 6.9], "600 K": [0.0076, 0.076, 0.73, 5.8], "900 K": [0.0058, 0.058, 0.57, 4.8]}}, "fermi_level_above_the_conduction_band_bottom_eV": {"300 K": [-0.12, -0.06, 0.01, 0.12], "600 K": [-0.3, -0.18, -0.06, 0.09], "900 K": [-0.51, -0.33, -0.15, 0.05]}, "conductivity_mass_in_electron_masses": {"300 K": [1.7, 1.7, 1.8, 2.6], "600 K": [2.3, 2.3, 2.4, 2.9], "900 K": [2.9, 2.9, 3.0, 3.4]}, "seebeck_mass_in_electron_masses": {"300 K": [2.3, 2.3, 2.3, 2.8], "600 K": [2.5, 2.5, 2.5, 2.7], "900 K": [2.5, 2.5, 2.5, 2.4]}, "highest_power_factor_over_relaxation_time_1e10_W_per_m_K2_s": {"300 K": 7.7, "600 K": 18, "900 K": 24}, "doping_at_that_power_factor_per_cm3": {"300 K": 2e+20, "600 K": 7e+20, "900 K": 9e+20}, "seebeck_coefficient_at_that_power_factor_microvolt_per_K": {"300 K": -153, "600 K": -157, "900 K": -178}, "gap_of_these_bands_eV": 2.77}, "structure": {"cell": {"a": 6.146, "b": 6.823, "c": 7.523, "alpha": 82.3, "beta": 75.16, "gamma": 70.02}, "sites": [["Li", "2i", 0.2746, 0.9906, 0.0912], ["Sr", "2i", 0.2008, 0.6886, 0.4665], ["Sr", "2i", 0.206, 0.6357, 0.929], ["Sr", "2i", 0.299, 0.1197, 0.6986], ["Cr", "2i", 0.2878, 0.2875, 0.2505], ["O", "1a", 0, 0, 0], ["N", "2i", 0.0348, 0.5096, 0.2656], ["N", "2i", 0.214, 0.0696, 0.3562], ["N", "2i", 0.4217, 0.2444, 0.0208], ["N", "2i", 0.4859, 0.3191, 0.3647]], "relaxed_in": "r²SCAN", "starting_structure": "a measured one from the Crystallography Open Database"}, "ground_state": {"method": "r²SCAN", "program": "dft", "energy_above_hull_meV_per_atom": 0, "magnetic_order": "none"}, "notes_on_the_results": {"notes": ["The bands are r²SCAN's, corrected by a fit to HSE06's own levels at 40 k-points. Near the edges the fit misses a point that is left out of it by about 4 meV, on average.", "The bands have a gap of 2.77 eV, against a gap of 2.01 eV in r²SCAN with spin–orbit coupling.", "Within 0.3 eV of their bottom, the conduction bands have minima at a point near k = (0.35, 0.42, −0.02) (2 valleys) and at the zone-boundary point k = (0.5, 0.5, 0) (one valley, 0.11 eV higher). Here k is in the reciprocal axes of the conventional cell. Valleys with a barrier of under 15 meV between them count as one."]}, "run_times": {"this_property": ["r²SCAN+SOC single point with band energies, 8 runs (19 atoms, 36 k-points): from 18 s (bands at 12 k-points) to 76 s (bands at 100 k-points) on 16 vCPUs (AMD EPYC), summing to 5.7 min.", "Gaussian-process model of a hybrid's correction to the bands, 3 runs: 2 to 4 s each on 4 vCPUs (AMD EPYC), summing to 8 s.", "HSE06+SOC single point with band energies, 3 runs (19 atoms, 18 k-points, light settings): from 78 s (bands at 9 k-points) to 96 s (bands at 12 k-points) on 16 vCPUs (AMD EPYC), summing to 4.4 min.", "BoltzTraP2, band interpolation and Boltzmann transport (19 atoms, 12 bands, 386 irreducible k-points): 10 s on 4 vCPUs (AMD EPYC).", "BoltzTraP2, band interpolation and search for valleys (19 atoms, 12 bands, 386 irreducible k-points): 6 s on 4 vCPUs (AMD EPYC).", "Together these used 2.7 vCPU-hours."]}}